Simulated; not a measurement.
{"formula": "MgCu2Zn", "space_group": "Fm-3m", "property": "relaxed structure and formation energy", "method": {"name": "r²SCAN", "program": "dft", "known_error": "On alloys and other crystals with few anions or none in our tests, it missed measured formation enthalpies by 0.05 eV per atom and volumes by 1.5% on average. Its competing phases and elements may have used any of our builds. Put on one zero, their energies agreed within 0.13 meV per atom in nine of ten, but about one magnetic run in fifty ended in another state."}, "notes": ["A learned potential took the relaxation's first steps, and DFT finished it. No distortion of lower symmetry was looked for, except any that an order of spins or orbitals brings, so the crystal may be unstable against one.", "The hull is built from a list of measured and predicted phases of these elements, in the same method. Most of those were relaxed by a learned potential and then loosely by DFT, which in a few left the potential's cell as it was.", "In our tests the cohesive energies of 22 transition metals missed by 0.4 eV per atom on average, and a compound carries its elements' errors in proportion.", "The states at the Fermi level are averaged over about 0.1 eV.", "The formation energy is relative to hcp Mg, fcc Cu and hcp Zn.", "Our list of phases has no other structure of this formula, so none was compared."], "values": {"formation_energy_eV_per_atom": -0.093, "energy_above_hull_meV_per_atom": 69, "cohesive_energy_eV_per_atom": 2.84, "band_gap_eV": 0.0, "states_at_fermi_level_per_eV_per_atom": 0.26, "unenhanced_sommerfeld_coefficient_mJ_per_K2_per_mol_of_atoms": 0.61, "density_g_per_cm3": 6.65, "volume_Å3_per_atom": 13.53, "magnetic_order": "none", "dimensions_of_bonding": 3, "is_polar": false, "nearest_neighbours_Å": {"Cu–Zn": 2.6, "Mg–Cu": 2.6}, "neighbours": {"Mg": "8 Cu at 2.60 Å and 6 Zn at 3.00 Å", "Cu": "4 Zn at 2.60 Å, 4 Mg at 2.60 Å and 6 Cu at 3.00 Å", "Zn": "8 Cu at 2.60 Å and 6 Mg at 3.00 Å"}, "lowest_mixture_of_other_formulas": [{"formula": "Mg2Cu3Zn", "space_group": "P6_3/mmc", "share_of_atoms": 0.375, "formation_energy_eV_per_atom": -0.173, "structure_is_from": "Alexandria"}, {"formula": "MgCuZn", "space_group": "Imma", "share_of_atoms": 0.375, "formation_energy_eV_per_atom": -0.208, "structure_is_from": "the Materials Project"}, {"formula": "Cu3Zn", "space_group": "Pm-3m", "share_of_atoms": 0.25, "formation_energy_eV_per_atom": -0.076, "structure_is_by_analogy": true}], "energy_above_that_mixture_meV_per_atom": 69}, "structure": {"cell": {"a": 6.004}, "sites": [["Mg", "4a", 0, 0, 0], ["Cu", "8c", 0.25, 0.25, 0.25], ["Zn", "4b", 0.5, 0.5, 0.5]], "relaxed_in": "r²SCAN", "before_relaxation": {"source": "a calculated one from the Alexandria database", "space_group": "Fm-3m", "cell": {"a": 6.087}, "sites": [["Mg", "4a", 0, 0, 0], ["Cu", "8c", 0.25, 0.25, 0.25], ["Zn", "4b", 0.5, 0.5, 0.5]]}}, "notes_on_the_results": {"notes": ["The relaxed crystal is itself among the listed phases, one built by analogy with a form of MgAu₂Zn.", "No lower state came from starting with parallel spins."]}, "run_times": {"relaxation_and_ground_state": ["The learned potential PET-MAD, first guess at the structure, which DFT may not use (4 atoms): 9 s on 4 vCPUs (AMD EPYC).", "r²SCAN single point, 4 runs (4 atoms): from 5 s (9×9×9 k-mesh, light settings) to 8 s (9×9×9 k-mesh, spin-polarised, light settings) on 4 vCPUs (Intel Xeon), summing to 26 s.", "r²SCAN relaxation, 2 runs (4 atoms, 4 steps): 9 s (9×9×9 k-mesh) and 20 s (16×16×16 k-mesh) on 4 vCPUs (Intel Xeon).", "r²SCAN single point with band energies (4 atoms, 9×9×9 k-mesh, bands at 145 k-points): 9 s on 4 vCPUs (Intel Xeon).", "Together these used 4.9 vCPU-minutes."]}}